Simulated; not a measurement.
{"formula": "SrAu5Al2", "space_group": "Immm", "property": "Bader charges", "method": {"name": "r²SCAN, with Bader's analysis of the density", "program": "our DFT code", "known_error": "In our tests on over 100 crystals, our DFT code's and VASP's mean charges of an element differed by 0.01 e in the median, and by about 0.3 e at most, in perchlorates, where our DFT code's match a calculation with all the electrons."}, "notes": ["Sites are numbered by element in the order of the structure's list, and are given only where an element's atoms differ by 0.05 e or more.", "A Bader charge is not an oxidation state: in a salt it's usually smaller, and in an alloy it also counts how the atoms share the space.", "Our own script averages the atoms' charges, and gives any maximum of the density on a bond between two like atoms of a non-metal or metalloid to those atoms.", "Electrons between the atoms, as in an electride, count as an atom's unless the density has a maximum there.", "The values leave out spin–orbit coupling."], "structure": {"cell": {"a": 4.24, "b": 7.03, "c": 10.906}, "sites": [["Sr", "2a", 0, 0, 0], ["Au", "2d", 0.5, 0, 0.5], ["Au", "8l", 0, 0.2026, 0.359], ["Al", "4j", 0.5, 0, 0.2644]], "relaxed_in": "r²SCAN", "starting_structure": "a calculated one from the Alexandria database"}, "values": {"mean_charges_e": {"Sr": 1.48, "Au": -1.05, "Al": 1.88}, "charges_of_unlike_sites_e": {"Au1": -0.84, "Au2": -1.1}, "mean_basin_volumes_Å3": {"Sr": 18.8, "Au": 25.8, "Al": 7.4}}, "ground_state": {"method": "r²SCAN", "program": "our DFT code", "energy_above_hull_meV_per_atom": 44, "magnetic_order": "none"}, "run_times": {"this_property": ["Our DFT code, r²SCAN single point with Bader charges (8 atoms, 540 k-points): 22 s on 4 vCPUs (AMD EPYC)."]}}